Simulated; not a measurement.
{"formula": "AlVMoO7", "space_group": "Pnma", "property": "large polarons", "method": {"name": "r²SCAN, by Fröhlich's model and Feynman's solution of it, from the band masses, the Born charges and the vibrations at Γ", "program": "dft", "known_error": "In our tests on six simple semiconductors and halides, the electrons' coupling lay within 20% of the value that follows from measurements in five (listed by Devreese, arXiv:cond-mat/0004497) and was half of it in CuCl (whose measured phonon we took from memory), and holes, edges of d or f bands and compounds of Pb, Bi or Po weren't tested."}, "notes": ["Masses are in electron masses, at the polar phonons' energy from each band edge, and α is the Fröhlich coupling. The model leaves out short-range forces, which can trap a carrier whatever its α.", "Here k is in the reciprocal vectors of the cell that is given.", "The remaining notes are on the crystal's structure and ground state.", "In our tests on thirteen oxides of pentavalent V, the gap in r²SCAN was from 13% narrower than the measured one to 30% wider, and more often wider."], "values": {"electron_frohlich_coupling": null, "electron_polaron_binding_meV": null, "electron_polaron_mass_m_e": null, "hole_frohlich_coupling": 5.16, "hole_polaron_binding_meV": 425, "hole_polaron_mass_m_e": null, "mean_longitudinal_polar_phonon_meV": 76}, "structure": {"cell": {"a": 12.788, "b": 5.372, "c": 8.171}, "sites": [["Al", "4c", 0.1123, 0.25, 0.2346], ["V", "4c", 0.0132, 0.25, 0.5695], ["Mo", "4c", 0.3555, 0.25, 0.454], ["O", "4c", 0.0921, 0.25, 0.7177], ["O", "4c", 0.2468, 0.25, 0.322], ["O", "4c", 0.4731, 0.25, 0.3423], ["O", "8d", 0.07, 0.0209, 0.4026], ["O", "8d", 0.1482, 0.008, 0.0848]], "relaxed_in": "r²SCAN", "starting_structure": "a measured one from the Crystallography Open Database"}, "ground_state": {"method": "r²SCAN", "program": "dft", "energy_above_hull_meV_per_atom": 1, "magnetic_order": "none"}, "notes_on_the_results": {"notes": ["ε∞ is 3.42 and ε₀ is 9.05, and 1/ε∞ − 1/ε₀, as a mean over directions, is 0.175. The longitudinal polar modes that screen most lie between 47 and 132 meV.", "Electrons, at Γ: by our interpolation, one of their bands is flat, or curves the other way, in some direction, so no mass is given, and the model isn't applied.", "Holes, at a point near k = (0.39, 0, 0): the conductivity mass is 4.8, and α uses ⟨√m⟩² = 4.6, over 2 bands. Summed over the polar modes, α is 5.16, and with a mean phonon of 76 meV the length √(ħ/2mω) is 3.3 Å. The polaron is bound by 425 meV, and its mass is 30. With the band's anisotropy, the coupling adds to the polaron's mass, to first order, as α = 6.75 would in a round band. The bands' mixing, which is left out, would make the polaron heavier. By direction and band, the masses run from about 1.8 to 26 or more, so one mass stands for them only roughly. The polaron's mass counts as no value, since at so strong a coupling it rises steeply with any error in α, and the carrier may trap itself. Another valley at the zone-boundary point k = (0, 0.5, 0.5), 0.10 eV further from the gap, is left out.", "Each band within 0.12 eV of an edge is calculated out to 0.4 Å⁻¹ from it, and interpolated smoothly between the calculated directions. The conductivity mass is from the carriers' mean squared speed in those bands, by Boltzmann's weights. Their kT is set to two fifths of the phonons' energy, so that a parabolic band's current would be carried at that energy.", "For the coupling and the range of masses, a band is taken as a parabola in each direction, which understates α and the polaron's mass where it flattens further out. Where it doesn't reach the phonons' energy, the parabola is fitted where it comes nearest to that, and is rough. In the coupling, a split-off band counts by its Boltzmann factor at 300 K, or is left out if it's over 0.04 eV away and flat in some direction. A polaron's mass is the conductivity mass times the factor that Feynman's whole solution gives for the ellipsoid that best fits its band."]}, "run_times": {"this_property": ["r²SCAN DFPT Γ-point phonons, permittivity and Born charges with their ground state (40 atoms, 36 k-points, further k-points of its own for the field's response): 2.4 min on 16 vCPUs (AMD EPYC).", "r²SCAN single point with band energies, 5 runs (40 atoms, 24 k-points): from 7 s (bands at 4 k-points) to 54 s (bands at 56 k-points) on 16 vCPUs, summing to 2.3 min.", "r²SCAN single point with band energies (40 atoms, 24 k-points, bands at 1 k-point): 34 s on 4 vCPUs (Intel Xeon).", "Together these used 78 vCPU-minutes."]}}